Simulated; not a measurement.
{"formula": "NaCa2HgF8", "space_group": "Pmmm", "property": "relaxed structure and formation energy", "method": {"name": "r²SCAN", "program": "dft", "known_error": "On oxides and halides in our tests, it missed measured formation enthalpies by 0.07 eV per atom and volumes by 1% on average. Its competing phases and elements may have used any of our builds. Put on one zero, their energies agreed within 0.13 meV per atom in nine of ten, but about one magnetic run in fifty ended in another state."}, "notes": ["A learned potential took the relaxation's first steps, and DFT finished it. No distortion of lower symmetry was looked for, except any that an order of spins or orbitals brings, so the crystal may be unstable against one.", "The values with spin–orbit coupling rest on a further run, with no atom moved and the spins started along c. All the others leave it out.", "The hull is built from a list of measured and predicted phases of these elements, in the same method. Most of those were relaxed by a learned potential and then loosely by DFT, which in a few left the potential's cell as it was.", "A label such as F1 counts that element's sites, in the structure's order.", "The formation energy is relative to bcc Na, fcc Ca, solid Hg and F₂ molecules.", "Our list of phases has no other structure of this formula, so none was compared.", "Its gap is called direct or indirect in the zone of the magnetic cell, which is twice as large as the crystal's primitive cell and folds its bands.", "r²SCAN can choose the wrong magnetic order, or give one to a crystal that really has none."], "caution": "Some of these results are doubtful; see the notes after them.", "values": {"formation_energy_eV_per_atom": -3.008, "energy_above_hull_meV_per_atom": 68, "cohesive_energy_eV_per_atom": 4.07, "band_gap_eV": 0.22, "gap_is_direct": false, "least_direct_gap_eV": 0.24, "density_g_per_cm3": 4.66, "volume_Å3_per_atom": 13.54, "magnetic_order": "antiferromagnetic", "kind_of_order_is_decided_in_this_method": true, "net_moment_μB_per_formula_unit": 0.0, "formation_energy_with_spin_orbit_eV_per_atom": -3.011, "band_gap_with_spin_orbit_eV": 0.25, "dimensions_of_bonding": 3, "is_polar": false, "nearest_neighbours_Å": {"Hg–F": 2.17, "Ca–F": 2.25, "Na–F": 2.42}, "neighbours": {"Na": "8 F (4 at 2.42 and 4 at 2.46 Å) [NaF₈ cube]", "Ca": "8 F (2 at 2.25, 2 at 2.30 and 4 at 2.45 Å) [CaF₈ cube]", "Hg": "8 F (4 at 2.17 and 4 at 2.45 Å)", "F1": "2 Ca at 2.25 Å and 2 Na at 2.46 Å", "F2": "2 Ca at 2.30 Å and 2 Hg at 2.45 Å", "F3": "1 Hg at 2.17 Å, 1 Na at 2.42 Å and 2 Ca at 2.45 Å"}, "shortest_distances_of_other_pairs_Å": {"Ca–Ca": 3.62, "Na–Hg": 3.67, "Na–Ca": 3.85, "Ca–Hg": 3.87}, "lowest_mixture_of_other_formulas": [{"formula": "CaF2", "space_group": "Fm-3m", "share_of_atoms": 0.5, "formation_energy_eV_per_atom": -4.245, "structure_is_from": "the Materials Project"}, {"formula": "NaHgF4", "space_group": "I4/mcm", "share_of_atoms": 0.5, "formation_energy_eV_per_atom": -1.907, "structure_is_by_analogy": true}], "energy_above_that_mixture_meV_per_atom": 68}, "structure": {"cell": {"a": 4.066, "b": 5.441, "c": 7.346}, "sites": [["Na", "1a", 0, 0, 0], ["Ca", "2t", 0.5, 0.5, 0.2464], ["Hg", "1c", 0, 0, 0.5], ["F", "2o", 0.5, 0.2545, 0], ["F", "2p", 0.5, 0.2517, 0.5], ["F", "4u", 0, 0.2516, 0.2714]], "relaxed_in": "r²SCAN", "before_relaxation": {"source": "a calculated one from the Alexandria database", "space_group": "Pmmm", "cell": {"a": 4.062, "b": 5.499, "c": 7.638}, "sites": [["Na", "1a", 0, 0, 0], ["Ca", "2t", 0.5, 0.5, 0.248], ["Hg", "1c", 0, 0, 0.5], ["F", "2o", 0.5, 0.2591, 0], ["F", "2p", 0.5, 0.2534, 0.5], ["F", "4u", 0, 0.2554, 0.2641]]}}, "notes_on_the_results": {"notes": ["Through its 8 F, Na shares edges with 2 Na, 8 Ca and 2 Hg. Through its 8 F, Ca shares edges with 4 Na, 4 Ca and 4 Hg. Through its 8 F, Hg shares edges with 2 Na, 8 Ca and 2 Hg.", "Spin–orbit coupling changes the gap by at most a third, and on average narrows the direct gaps by under a third of the least one, so the bands are taken not to be inverted by it.", "In r²SCAN, a gap as narrow as this crystal's is often half the real one, or less."]}, "run_times": {"relaxation_and_ground_state": ["The learned potential PET-MAD, first guess at the structure, which DFT may not use (12 atoms): 9 s on 4 vCPUs (AMD EPYC).", "r²SCAN single point, 7 runs (12 atoms): from 10 s (120 k-points, light settings) to 19 s (150 k-points, spin-polarised, light settings) on 4 vCPUs (Intel Xeon), summing to 1.9 min.", "r²SCAN single point, 10 runs (spin-polarised): from 9 s (24 atoms, 60 k-points, light settings) to 41 s (24 atoms, 288 k-points) on 16 vCPUs (Intel Xeon), summing to 2.8 min.", "r²SCAN relaxation, 2 runs (spin-polarised): 20 s (24 atoms, 60 k-points, 4 steps) and 33 s (12 atoms, 240 k-points, 9 steps) on 16 vCPUs (Intel Xeon).", "r²SCAN single point with band energies, 3 runs (24 atoms, spin-polarised): from 16 s (36 k-points, bands at 13 k-points) to 49 s (288 k-points, bands at 85 k-points) on 16 vCPUs, summing to 1.7 min.", "r²SCAN+SOC single point with band energies, 2 runs (24 atoms, 36 k-points): 51 s (with a search for the band edges over many further k-points) and 62 s (bands at 13 k-points) on 16 vCPUs (Intel Xeon).", "Together these used 2.1 vCPU-hours."]}}